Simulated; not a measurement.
{"formula": "La2Zr2O7", "space_group": "Fd-3m", "property": "the elastic constants, and the bulk, shear and Young's moduli, in a hybrid", "method": {"name": "small strains in a hybrid, starting from the crystal as relaxed in HSEsol", "program": "dft", "run_in": "HSEsol", "as_run": ["The DFT code strained the relaxed crystal in HSEsol. Its stresses are corrected for a coarse k-mesh by runs of r²SCAN."], "in_general": "The crystal is strained slightly along each independent direction, in the hybrid that relaxed it and its own magnetic order. Each cell's atoms are relaxed on a coarse k-mesh, and r²SCAN's change of stress on a fine one corrects for that, except in a magnetic or correlated insulator, or where a strain nearly closes r²SCAN's gap. The moduli are Hill's means at 0 K. The DFT code relaxes the crystal and each strained cell's atoms, and gives the stresses. Our own scripts combine them and fit the constants."}, "notes": ["The DFT code strained the relaxed crystal in HSEsol. Its stresses are corrected for a coarse k-mesh by runs of r²SCAN."], "structure": {"origin_choice": 2, "cell": {"a": 10.706}, "sites": [["La", "16c", 0, 0, 0], ["Zr", "16d", 0.5, 0.5, 0.5], ["O", "8a", 0.125, 0.125, 0.125], ["O", "48f", 0.4179, 0.125, 0.125]], "relaxed_in": "HSEsol", "starting_structure": "a measured one from the Crystallography Open Database"}, "values": {"bulk_modulus_in_GPa": 181, "shear_modulus_in_GPa": 96, "Young's_modulus_in_GPa": 244}, "notes_on_the_results": {"notes": ["Elastic constants in GPa (atoms relaxed under strains of about 1%): C₁₁ = 299, C₁₂ = 122, C₄₄ = 100.", "A polycrystal, by Hill's mean: bulk modulus 181 GPa, shear modulus 95.5 GPa, Young's modulus 244 GPa, Poisson's ratio 0.28.", "Held at HSEsol's lattice and not its own, and with its atoms relaxed, r²SCAN gives a bulk modulus of 192 GPa and a shear modulus of 93.3 GPa."]}, "run_times": {"this_calculation": ["r²SCAN relaxation in a fixed cell for the elastic constants (22 atoms, 4×4×4 k-mesh, 3 steps): 9 s on 4 vCPUs (AMD EPYC).", "r²SCAN relaxation in a fixed cell for the elastic constants, 2 runs (22 atoms, 4×4×4 k-mesh, 3 steps): 8 to 16 s each on 16 vCPUs.", "HSEsol relaxation in a fixed cell for the elastic constants, 2 runs (22 atoms, 2×2×2 k-mesh): 2.3 min (5 steps) and 2.7 min (4 steps) on 16 vCPUs.", "r²SCAN single point for the elastic constants, 4 runs (22 atoms): from 4 s (2×2×2 k-mesh) to 8 s (4×4×4 k-mesh) on 4 vCPUs (AMD EPYC), summing to 24 s.", "Together these used 89 vCPU-minutes."]}}